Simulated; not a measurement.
{"formula": "Cs2HgU3S8", "space_group": "Cm", "property": "Bader charges", "method": {"name": "r²SCAN+rVV10, with Bader's analysis of the density", "program": "our DFT code", "known_error": "In our tests on over 100 crystals, our DFT code's and VASP's mean charges of an element differed by 0.01 e in the median, and by about 0.3 e at most, in perchlorates, where our DFT code's match a calculation with all the electrons."}, "notes": ["Sites are numbered by element in the order of the structure's list, and are given only where an element's atoms differ by 0.05 e or more.", "A Bader charge is not an oxidation state: in a salt it's usually smaller, and in an alloy it also counts how the atoms share the space.", "Our own script averages the atoms' charges, and gives any maximum of the density on a bond between two like atoms of a non-metal or metalloid to those atoms.", "Electrons between the atoms, as in an electride, count as an atom's unless the density has a maximum there.", "The values leave out spin–orbit coupling.", "The remaining notes are on the crystal's structure and ground state.", "A partly filled 5f shell has several states in r²SCAN, and a calculation can end in one that is up to 0.1 eV per atom above the lowest, with another gap and another ranking of the magnetic orders. An order of the 5f electrons can distort a crystal far more here than it really does: in our tests it strained a cubic one by 3.5%.", "The ground state's moments on uranium are the spins alone, without the orbital moments that spin–orbit coupling brings. The real moments on uranium, and their order, may be quite different, or they may vanish.", "r²SCAN puts the filled 5f levels of uranium too high and the empty ones too low, which can close a gap, and then makes its magnetic order unreliable.", "r²SCAN+rVV10 can give a metal moments that are too large, or that the real one lacks, and can choose the wrong order."], "caution": "The crystal's structure or ground state is in some doubt; see the notes after the results.", "values": {"mean_charges_e": {"Cs": 0.83, "Hg": -0.02, "U": 2.16, "S": -1.01}, "charges_of_unlike_sites_e": {"S1": -1.11, "S2": -1.03, "S3": -0.95, "S4": -1.04, "S5": -0.97, "S6": -1.01}, "mean_basin_volumes_Å3": {"Cs": 39.6, "Hg": 42.8, "U": 19.1, "S": 33.0}}, "structure": {"cell": {"a": 14.039, "b": 7.926, "c": 8.785, "beta": 109.45}, "sites": [["Cs", "2a", 0, 0, 0], ["Cs", "2a", 0.3374, 0, 0.0415], ["Hg", "2a", 0.5569, 0, 0.9148], ["U", "2a", 0.9378, 0, 0.4912], ["U", "4b", 0.1901, 0.2515, 0.497], ["S", "2a", 0.1372, 0, 0.6714], ["S", "2a", 0.2215, 0, 0.3267], ["S", "2a", 0.6631, 0, 0.6709], ["S", "2a", 0.7392, 0, 0.3218], ["S", "4b", 0.3857, 0.2644, 0.654], ["S", "4b", 0.4943, 0.267, 0.3314]], "relaxed_in": "r²SCAN+rVV10", "starting_structure": "a calculated one from the Alexandria database"}, "ground_state": {"method": "r²SCAN+rVV10", "program": "our DFT code", "energy_above_hull_meV_per_atom": 102, "magnetic_order": "ferromagnetic", "kind_of_order_is_decided_in_this_method": false}, "notes_on_the_results": {"notes": ["The basins leave out 4% of the cell, where the density is under 0.001 electrons per bohr³.", "The remaining notes are on the crystal's structure and ground state.", "The crystal's relaxation began in space group R3m with 14 atoms in the primitive cell, and didn't keep that symmetry.", "The magnetic order is undecided, since the lowest states are too close to rank with confidence.", "The ground state's bands, in r²SCAN+rVV10, touch or overlap only slightly, and that functional can close a real gap.", "Spin–orbit coupling takes the ground state's density of states at the Fermi level from 0.14 to 0.22 per eV per atom."]}, "run_times": {"this_property": ["Our DFT code, r²SCAN+rVV10 single point with Bader charges (28 atoms, 100 k-points, spin-polarised): 18 min on 16 vCPUs (Intel Xeon)."]}}